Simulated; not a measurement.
{"formula": "CaFe3Ti4O12", "space_group": "Im-3", "property": "vacancy", "of": {"defect": "Ca vacancy", "charge": 0}, "method": {"name": "r²SCAN+U (U = 2.5 eV on Fe and 1.4 eV on Ti) supercell, relaxed in a fixed cell", "program": "dft", "known_error": ""}, "notes": ["It is in a ferromagnetic supercell of 80 atoms that repeats every 10.6 Å.", "In the compound the chemical potential of Ca is at most its element's, and wherever it is lower, the vacancy costs less by as much.", "Only the neutral defect was calculated, though in a crystal with a gap a charged one may cost less.", "The remaining notes are on the crystal's structure and ground state.", "The measured crystal that matches it was made under high pressure, and may be only metastable at normal pressure.", "In our tests on oxides, the gap in r²SCAN with a U missed measured ones by 0.5 eV on average, and was about as often too wide as too narrow.", "r²SCAN+U can choose the wrong magnetic order, or give one to a crystal that really has none."], "caution": "The crystal's structure or ground state is in some doubt; see the notes after the results.", "structure": {"cell": {"a": 7.48}, "sites": [["Ca", "2a", 0, 0, 0], ["Fe", "6b", 0, 0.5, 0.5], ["Ti", "8c", 0.25, 0.25, 0.25], ["O", "24g", 0, 0.1882, 0.2986]], "relaxed_in": "r²SCAN+U (U = 2.5 eV on Fe and 1.4 eV on Ti)", "starting_structure": "a measured one from the Crystallography Open Database"}, "values": {"formation_energy_with_its_atom_put_in_its_element_eV": 5.85, "element_as": "fcc Ca (space group Fm-3m)", "change_of_net_moment_muB": 2.0}, "ground_state": {"method": "r²SCAN+U", "program": "dft", "energy_above_hull_meV_per_atom": 29, "magnetic_order": "ferromagnetic", "kind_of_order_is_decided_in_this_method": false}, "notes_on_the_results": {"notes": ["Relaxing moves the nearest atoms: 12 O by 0.03 to 0.22 Å outwards. The distances that shorten by 0.4 Å or more, to under 3.6 Å, are 4 Fe–O from 2.78 to 2.16 Å, 1 Fe–O from 2.78 to 2.37 Å and 2 Fe–Fe from 3.74 to 3.25 Å.", "The crystal's gap in r²SCAN+U is 1.55 eV, and the vacancy leaves no level deep in it, and no free electrons or holes. Its empty levels lie down to about 0.3 eV under the conduction band.", "If Ca's charge in the crystal is +2, as was assumed, its vacancy leaves two holes. A U can hold them on single atoms, so relaxations were started with them on chosen atoms, and with none chosen. In the lowest, they go mainly to 1 Fe at 3.7 Å and 1 Fe at 5.3 Å from the empty site. The moment within those atoms' spheres is 4.0 μB, against 3.4 in the crystal. Of the four starts, one ended in that state. The start on 2 Fe at 3.7 Å ended with them partly on 3 Fe at 3.7 Å, 0.98 eV higher. The start on 2 Fe at 5.3 Å ended with them on no single atom with a U, 3.71 eV higher, and with a net moment of 48.0 μB in the cell against the lowest's 50.0. The start with none chosen ended with them on no single atom with a U, 3.74 eV higher, and with a net moment of 48.0 μB in the cell against the lowest's 50.0. No start put a lone hole on a single anion. Other placements may be lower.", "The vacancy is set against the supercell relaxed without it, which lies 0.04 eV under the undistorted crystal. One Ca lies 7.5 Å away, about as far as the supercell reaches, yet its bond to one O, which is 5.4 Å from the defect, goes from 2.69 to 2.85 Å. So the distortion may be that of the defect and its copies together, and a lone one's may differ. A learned potential (PET-OMat) gave DFT its first guess. It finds the crystal itself ready to distort, as DFT does, so it didn't look for other minima, and one may be lower. Two further starting structures for DFT had a new bond between two of the vacancy's anions. One of those gave the lowest form, though those anions moved apart again. Its lead over the other forms may include the crystal's own gain. Also relaxed: the same site from its first guess, 0.68 eV higher (its largest move is O's 0.15 Å); the same site from a starting structure with bonded anions, 3.83 eV higher (its largest move is O's 0.91 Å and its shortest new contact is O–O at 1.49 Å).", "The remaining notes are on the crystal's structure and ground state.", "The magnetic order is undecided, since the lowest states are too close to rank with confidence.", "The gap depends on the order: in r²SCAN+U and on the same k-points, another state, with opposed spins and no net moment, has a gap that is 0.12 eV wider."]}, "run_times": {"this_property": ["The learned potential PET-OMat, relaxations of a supercell with a vacancy (79 atoms, 1 defect position): 73 s on 16 vCPUs (AMD EPYC).", "r²SCAN+U relaxation in a fixed cell, 12 runs (2×2×2 k-mesh, spin-polarised): from 39 s (79 atoms, 6 steps) to 15 min (79 atoms, 17 steps) on 16 vCPUs (AMD EPYC), summing to 52 min.", "r²SCAN+U single point, 2 runs (20 atoms, spin-polarised): 6 s (32 k-points) and 23 s (108 k-points) on 4 vCPUs (Intel Xeon).", "r²SCAN+U single point, 2 runs (3×3×3 k-mesh, spin-polarised): 2.5 min (79 atoms) and 3.5 min (80 atoms) on 16 vCPUs (AMD EPYC).", "Together these used 16 vCPU-hours.", "Its runs, timed or not, include those on the perfect crystal, but not any shared ones behind its element's energy."]}}